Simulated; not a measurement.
{"formula": "ScPtAl", "space_group": "Pnma", "property": "phonon spectrum", "method": {"name": "harmonic phonons by finite displacements in r²SCAN", "program": "The DFT code for the forces and phonopy 4.13 for the interpolation, with our own scripts for the force constants and sums", "known_error": "In our tests on crystals that r²SCAN makes metals without moments, the entropy at 298 K was typically 2% from the measured one and at worst 13% too low (13 crystals), the highest optical frequency at Γ, without any longitudinal shift, typically 4% and at worst 14% (14), and the zone's boundary wasn't tested."}, "notes": ["The force constants are from frozen waves at 10 distinct wavevectors, on a superlattice that is at least 15 Å across.", "The electrons are smeared by 0.15 eV, which weakens any anomaly that comes from the Fermi surface.", "The sums over the modes are given whether or not the crystal survives to each temperature, and leave out anharmonicity, thermal expansion and the electrons' part.", "The k-points can move a metal's low modes far: in our tests a denser mesh raised one by half in one metal, and made a large imaginary one real in another.", "An instability that the Fermi surface causes between the calculated wavevectors could be missed, as could a weak one to a uniform strain.", "The Debye temperature is that of a Debye spectrum with the same mean frequency, and can lie far from the usual one, which rests on the sound waves.", "The dispersion's lines are in the reciprocal axes of the conventional cell, and run from Γ up to the wave that doubles the primitive cell. A point with * is interpolated, which is least sure for the lowest branches, and can make a real mode imaginary.", "Wavevectors q are in the reciprocal axes of the conventional cell.", "The values leave out spin–orbit coupling."], "caution": "The crystal's structure or ground state is in some doubt; see the notes after the results.", "values": {"has_imaginary_modes": false, "highest_frequency_cm-1": 342, "optical_frequencies_at_gamma_cm-1": [51, 56, 89, 89, 94, 97, 101, 111, 123, 160, 165, 168, 171, 171, 174, 182, 186, 198, 205, 213, 226, 268, 272, 287, 288, 289, 295, 300, 304, 320, 326, 326, 342], "frequencies_at_zone_boundary_cm-1": {"q = (0, 0, 1/2)": [29, 29, 60, 60, 93, 93, 93, 93, 95, 95, 107, 107, 158, 158, 166, 166, 180, 180, 191, 191, 198, 198, 214, 214, 269, 269, 287, 287, 296, 296, 298, 298, 322, 322, 333, 333], "q = (1/2, 0, 0)": [35, 35, 58, 58, 73, 73, 90, 90, 93, 93, 120, 120, 166, 166, 172, 172, 186, 186, 189, 189, 193, 193, 208, 208, 271, 271, 278, 278, 295, 295, 296, 296, 320, 320, 334, 334], "q = (1/2, 0, 1/2)": [59, 59, 76, 76, 77, 77, 78, 78, 98, 98, 102, 102, 164, 164, 170, 170, 185, 185, 187, 187, 199, 199, 216, 216, 272, 272, 275, 275, 293, 293, 294, 294, 322, 322, 329, 329], "q = (1/2, 1/2, 1/2)": [68, 68, 68, 68, 92, 92, 92, 92, 121, 121, 121, 121, 162, 162, 162, 162, 186, 186, 186, 186, 200, 200, 200, 200, 273, 273, 273, 273, 305, 305, 305, 305, 329, 329, 329, 329], "q = (1/2, 1/2, 0)": [75, 75, 75, 75, 87, 87, 87, 87, 118, 118, 118, 118, 159, 159, 159, 159, 189, 189, 189, 189, 196, 196, 196, 196, 269, 269, 269, 269, 301, 301, 301, 301, 335, 335, 335, 335], "q = (0, 1/2, 1/2)": [77, 77, 81, 81, 85, 85, 100, 100, 115, 115, 125, 125, 151, 151, 162, 162, 172, 172, 192, 192, 203, 203, 224, 224, 269, 269, 274, 274, 305, 305, 312, 312, 324, 324, 337, 337], "q = (0, 1/2, 0)": [77, 77, 81, 81, 84, 84, 89, 89, 115, 115, 118, 118, 166, 166, 169, 169, 175, 175, 181, 181, 197, 197, 215, 215, 270, 270, 274, 274, 301, 301, 312, 312, 331, 331, 336, 336]}, "dispersion_cm-1": {"(ζ, 0, 0)": {"ζ = 0": [0, 0, 0, 51, 56, 89, 89, 94, 97, 101, 111, 123, 160, 165, 168, 171, 171, 174, 182, 186, 198, 205, 213, 226, 268, 272, 287, 288, 289, 295, 300, 304, 320, 326, 326, 342], "ζ = 1/4*": [15, 30, 51, 53, 59, 80, 90, 92, 96, 103, 110, 123, 161, 170, 170, 172, 176, 178, 181, 189, 196, 197, 207, 226, 269, 272, 282, 283, 291, 295, 297, 302, 320, 323, 328, 340], "ζ = 1/2": [35, 35, 58, 58, 73, 73, 90, 90, 93, 93, 120, 120, 166, 166, 172, 172, 186, 186, 189, 189, 193, 193, 208, 208, 271, 271, 278, 278, 295, 295, 296, 296, 320, 320, 334, 334]}, "(0, ζ, 0)": {"ζ = 0": [0, 0, 0, 51, 56, 89, 89, 94, 97, 101, 111, 123, 160, 165, 168, 171, 171, 174, 182, 186, 198, 205, 213, 226, 268, 272, 287, 288, 289, 295, 300, 304, 320, 326, 326, 342], "ζ = 1/4*": [43, 49, 61, 66, 87, 92, 92, 96, 100, 102, 107, 119, 162, 167, 167, 170, 171, 173, 182, 184, 197, 203, 211, 212, 268, 272, 277, 281, 299, 299, 305, 309, 323, 331, 334, 339], "ζ = 1/2": [77, 77, 81, 81, 84, 84, 89, 89, 115, 115, 118, 118, 166, 166, 169, 169, 175, 175, 181, 181, 197, 197, 215, 215, 270, 270, 274, 274, 301, 301, 312, 312, 331, 331, 336, 336]}, "(0, 0, ζ)": {"ζ = 0": [0, 0, 0, 51, 56, 89, 89, 94, 97, 101, 111, 123, 160, 165, 168, 171, 171, 174, 182, 186, 198, 205, 213, 226, 268, 272, 287, 288, 289, 295, 300, 304, 320, 326, 326, 342], "ζ = 1/4*": [15, 31, 40, 56, 74, 81, 90, 96, 98, 103, 107, 118, 160, 161, 166, 169, 175, 177, 185, 187, 196, 206, 214, 220, 268, 272, 287, 288, 291, 296, 299, 302, 322, 324, 326, 340], "ζ = 1/2": [29, 29, 60, 60, 93, 93, 93, 93, 95, 95, 107, 107, 158, 158, 166, 166, 180, 180, 191, 191, 198, 198, 214, 214, 269, 269, 287, 287, 296, 296, 298, 298, 322, 322, 333, 333]}}, "density_of_states": {"bin_width_cm-1": 20, "percent_of_modes": [0, 1, 4, 7, 12, 9, 1, 3, 12, 12, 6, 0, 0, 10, 6, 6, 11, 0]}, "mean_frequency_cm-1": 191, "mean_frequency_by_element_cm-1": {"Sc": 191, "Pt": 100, "Al": 281}, "debye_temperature_of_the_mean_frequency_K": 366, "widest_gap_cm-1": 40, "branch_groups": [{"branches": 12, "range_cm-1": [0, 125], "kinetic_energy_percent": {"Pt": 91}}, {"branches": 12, "range_cm-1": [151, 227], "kinetic_energy_percent": {"Sc": 85}}, {"branches": 12, "range_cm-1": [267, 342], "kinetic_energy_percent": {"Al": 87, "Sc": 10}}], "zero_point_energy_meV_per_atom": 35.4, "vibrational_free_energy_meV_per_atom": {"50 K": 35, "100 K": 31, "200 K": 14, "298 K": -14, "600 K": -142, "1000 K": -370}, "vibrational_entropy_J_per_K_mol_atoms": {"50 K": 3.3, "100 K": 10.4, "200 K": 22.8, "298 K": 31.6, "600 K": 48.2, "1000 K": 60.8}, "isochoric_heat_capacity_J_per_K_mol_atoms": {"50 K": 6.4, "100 K": 14.2, "200 K": 20.9, "298 K": 23.0, "600 K": 24.4, "1000 K": 24.8}, "isochoric_specific_heat_at_298_K_J_per_g_K": 0.258, "mean_on_site_force_constant_N_per_m": {"Sc": 103, "Pt": 138, "Al": 131}, "rms_displacement_along_one_axis_at_298_K_Å": {"Sc": 0.085, "Pt": 0.08, "Al": 0.085}, "rms_displacement_along_one_axis_at_0_K_Å": {"Sc": 0.047, "Pt": 0.032, "Al": 0.05}, "rms_displacement_by_axis_at_298_K_Å": {"Sc": {"a": 0.085, "b": 0.084, "c": 0.087}, "Pt": {"a": 0.09, "b": 0.071, "c": 0.079}, "Al": {"a": 0.094, "b": 0.079, "c": 0.08}}}, "structure": {"cell": {"a": 6.453, "b": 4.31, "c": 7.534}, "sites": [["Sc", "4c", 0.0259, 0.25, 0.1833], ["Pt", "4c", 0.2623, 0.25, 0.8849], ["Al", "4c", 0.1504, 0.25, 0.5621]], "relaxed_in": "r²SCAN", "starting_structure": "a calculated one from the Open Quantum Materials Database"}, "ground_state": {"method": "r²SCAN", "program": "dft", "energy_above_hull_meV_per_atom": 0, "magnetic_order": "none"}, "notes_on_the_results": {"notes": ["The zone's boundary is listed only where a wave doubles the cell. The softest mode there has 77% of its kinetic energy on Pt and 15% on Sc, and moves the atoms mostly along a. Pt moves furthest.", "The remaining notes are on the crystal's structure and ground state.", "Learned potentials relaxed some other structures of this formula and put them higher, and DFT didn't calculate them, so one may still be lower."]}, "run_times": {"this_property": ["r²SCAN single point, 69 runs: from 12 s (12 atoms, 512 k-points) to 3.1 min (48 atoms, 128 k-points) on 16 vCPUs, summing to 1.7 h.", "phonopy, phonon spectrum and thermal properties from given force constants (12 atoms): 3 s on 4 vCPUs (AMD EPYC).", "phonopy, phonon density of states from given force constants (12 atoms): 2 s on 4 vCPUs (AMD EPYC).", "phonopy, phonon dispersion from given force constants (12 atoms): 1 s on 4 vCPUs (AMD EPYC).", "Together these used 27 vCPU-hours."]}}